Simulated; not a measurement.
{"formula": "Ce3Ag4Ge4", "space_group": "Immm", "property": "relaxed structure and formation energy", "method": {"name": "r²SCAN", "program": "dft", "known_error": "On alloys and other crystals with few anions or none in our tests, it missed measured formation enthalpies by 0.05 eV per atom and volumes by 1.5% on average."}, "notes": ["A learned potential took the relaxation's first steps, and DFT finished it. No distortion of lower symmetry was looked for, except any that an order of spins or orbitals brings, so the crystal may be unstable against one.", "The hull is built from a list of measured and predicted phases of these elements, in the same method. Most of those were relaxed by a learned potential and then loosely by DFT, which in a few left the potential's cell as it was.", "In our tests the cohesive energies of 22 transition metals missed by 0.4 eV per atom on average, and a compound carries its elements' errors in proportion.", "The states at the Fermi level are averaged over about 0.1 eV.", "A label such as Ce1 counts that element's sites, in the structure's order.", "The formation energy is relative to fcc Ce, fcc Ag and diamond Ge.", "Our list of phases has no other structure of this formula, so none was compared.", "r²SCAN leaves the 4f electron of trivalent Ce at the Fermi level, which can make an insulator a metal. A partly filled 4f shell has several states in r²SCAN, and a calculation can end in one that is up to 0.1 eV per atom above the lowest.", "r²SCAN can give a metal moments that are too large, or that the real one lacks, and can choose the wrong order.", "The moment on Ce is the spin alone, without the orbital moment, which opposes the spin and is usually larger."], "caution": "Some of these results are doubtful; see the notes after them.", "values": {"formation_energy_eV_per_atom": -0.567, "energy_above_hull_meV_per_atom": 0, "cohesive_energy_eV_per_atom": 4.1, "band_gap_eV": 0.0, "states_at_fermi_level_per_eV_per_atom": 0.44, "unenhanced_sommerfeld_coefficient_mJ_per_K2_per_mol_of_atoms": 1.03, "density_g_per_cm3": 7.98, "volume_Å3_per_atom": 21.62, "magnetic_order": "antiferromagnetic", "kind_of_order_is_decided_in_this_method": false, "net_moment_μB_per_formula_unit": 0.0, "dimensions_of_bonding": 3, "is_polar": false, "nearest_neighbours_Å": {"Ge–Ge": 2.55, "Ag–Ge": 2.64, "Ce–Ag": 3.18, "Ce–Ge": 3.19}, "neighbours": {"Ce1": "6 Ge at 3.21 Å and 8 Ag at 3.61 Å", "Ce2": "6 Ag (4 at 3.18 and 2 at 3.31 Å), 6 Ge (2 at 3.19 and 4 at 3.22 Å) and 1 Ce at 3.86 Å [2 more Ge at 3.80 Å]", "Ag": "4 Ge (1 at 2.64, 2 at 2.74 and 1 at 2.79 Å), 1 Ag at 2.77 Å and 5 Ce (2 at 3.18, 1 at 3.31 and 2 at 3.61 Å) [2 more Ag at 3.43 Å]", "Ge1": "1 Ge at 2.55 Å, 2 Ag at 2.64 Å and 6 Ce (2 at 3.21 and 4 at 3.22 Å)", "Ge2": "6 Ag (4 at 2.74 and 2 at 2.79 Å) and 3 Ce (2 at 3.19 and 1 at 3.21 Å) [2 more Ce at 3.80 Å]"}, "lowest_mixture_of_other_formulas": [{"formula": "CeAgGe", "space_group": "P6_3mc", "share_of_atoms": 0.545, "formation_energy_eV_per_atom": -0.648, "structure_is_from": "the Materials Project"}, {"formula": "CeAg2Ge2", "space_group": "I4/mmm", "share_of_atoms": 0.455, "formation_energy_eV_per_atom": -0.455, "structure_is_from": "the Materials Project"}], "energy_above_that_mixture_meV_per_atom": -7}, "structure": {"cell": {"a": 4.482, "b": 7.152, "c": 14.836}, "sites": [["Ce", "2a", 0, 0, 0], ["Ce", "4j", 0.5, 0, 0.3698], ["Ag", "8l", 0, 0.3065, 0.3332], ["Ge", "4h", 0, 0.1785, 0.5], ["Ge", "4i", 0, 0, 0.2166]], "relaxed_in": "r²SCAN", "before_relaxation": {"source": "a calculated one from the Materials Project", "space_group": "Immm", "cell": {"a": 4.484, "b": 7.15, "c": 14.824}, "sites": [["Ce", "2a", 0, 0, 0], ["Ce", "4j", 0.5, 0, 0.3696], ["Ag", "8l", 0, 0.3058, 0.3327], ["Ge", "4h", 0, 0.1784, 0.5], ["Ge", "4i", 0, 0, 0.2159]]}}, "notes_on_the_results": {"notes": ["One compound that might be among its lowest competing phases, Ce₁₁Ag₁₂Ge₁₆ (structure by analogy, space group Immm, with 39 atoms in its primitive cell), went uncalculated, so the energy above the hull may be too low.", "The relaxed crystal is itself among the listed phases, one from the Materials Project, and the Materials Project or the COD lists a sample in its space group.", "The magnetic order is undecided, since the lowest states are too close to rank with confidence."]}, "run_times": {"relaxation_and_ground_state": ["r²SCAN single point, 2 runs (11 atoms): 93 s (192 k-points, light settings) and 8.0 min (48 k-points, spin-polarised) on 4 vCPUs (AMD EPYC).", "r²SCAN single point, 16 runs (spin-polarised): from 59 s (11 atoms, 240 k-points, light settings) to 33 min (22 atoms, 120 k-points, light settings) on 16 vCPUs, summing to 1.8 h.", "r²SCAN single point, 2 runs (22 atoms, spin-polarised): 56 min (192 k-points) and 93 min (216 k-points) on 32 vCPUs (AMD EPYC).", "r²SCAN relaxation (11 atoms, 160 k-points, spin-polarised, 7 steps): 2.8 min on 16 vCPUs (AMD EPYC).", "r²SCAN relaxation (22 atoms, 192 k-points, spin-polarised, 12 steps): 3.6 h on 32 vCPUs (AMD EPYC).", "r²SCAN single point, with its SCF unconverged (22 atoms, 216 k-points, spin-polarised): 9.8 min on 16 vCPUs (AMD EPYC).", "r²SCAN single point with band energies, with its SCF unconverged (22 atoms, 216 k-points, bands at 260 k-points, spin-polarised): 13 min on 16 vCPUs (AMD EPYC).", "r²SCAN single point with band energies (22 atoms, 216 k-points, bands at 260 k-points, spin-polarised): 15 min on 16 vCPUs (AMD EPYC).", "Together these used 233 vCPU-hours."]}}